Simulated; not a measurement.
{"title": "A matched pair for the selective deposition of HfO₂: Hf(NEtMe)₄, with no inhibitor, on Cu(111) and on fluorinated HfO₂", "precursor": "Hf(NEtMe)₄ [tetrakis(ethylmethylamido)hafnium]", "series": ["Selective deposition: each precursor, with no inhibitor, on two surfaces. The first is bare Cu(111), and the second is amorphous HfO₂ with 6.7 F per nm²", "Selective deposition: Hf(NEtMe)₄ [tetrakis(ethylmethylamido)hafnium], with no inhibitor, on two surfaces. The first is bare Cu(111), and the second is each member in turn"], "method": "Plane-wave PAW DFT, on periodic slabs. Learned potentials quenched any glass and proposed the poses and paths, and r²SCAN+rVV10 refined the lowest, so it gives the structures, bond lengths and charges. The other functionals' energies are single points on those structures, with hybrids only where the slab has a gap. A lower pose or path may exist, and only a few sorts of first reaction were searched.", "known_errors": "Such calculations failed our test of whether they predict a measured selectivity. A kinetic rule, which we fixed beforehand, turned their energies into a call of growth on one surface, on the other, or with no selectivity. It was right for 22 of 50 published cases (44%), where always saying “no selectivity” is right for 25. Of the 25 selective cases it got 6 and had 3 backwards, and it called 9 of the other 25 selective. Where all the functionals agreed it was right for 19 of 38. On 24 further cases it got 11, as does that same guess. This tests the slabs, the energies and that rule together, and says nothing of any one energy's accuracy. The simpler comparisons of rates that are given here weren't tested themselves, and neither they nor the methods' agreement should be read as a forecast of whether or where a film grows. Each surface is one small, ideal patch, which is taken to stay as it is. A rate is that of the most reactive site that was found, however scarce, so a face with few such sites can seem as reactive as one with many. Steps, grain boundaries, dirt, later reactions, the precursor's decomposition in the gas and the growth of nuclei are left out, so a ratio of first steps' rates isn't a film's selectivity. This method's transition states missed our check against measurements: r²SCAN+rVV10 put 18 of 19, mostly of small molecules on silicon and metals, lower against the gas than experiments do, and was off by 0.38 eV on average (76% of their mean size, or 3.7 decades in a rate at 250 °C), and rev-vdW-DF2 by 0.30 eV (59%). A second check judged r²SCAN+rVV10's mean errors by pass marks that we fixed beforehand. Its measurements are mostly of small molecules, and its desorptions mostly of weakly bound ones, near 200 K. The 55 free-energy barriers to desorption from metals were 22% off, mostly too high, which passes, but is no better than guessing one value for all (rev-vdW-DF2 was 30% off, mostly too low, and misses). Without Au and Ag r²SCAN+rVV10's error is 32%, which would miss. The 31 on bare oxides and graphite were 18% off, which passes (rev-vdW-DF2 was 29% off, and misses). The 20 prefactors of desorption were 1.5 decades off, mostly too high, which only just passes, but is no better than guessing one value for all. The 16 free-energy barriers to a first reaction on metals were 26% off, mostly too low, which misses (rev-vdW-DF2 was 26% off, mostly too low, and misses). The 14 free-energy barriers to a layer's decomposition on metals were 51% off, mostly too high, which misses, and is no better than guessing one value for all (rev-vdW-DF2 was 50% off, and misses). The worst was four times too high, in a perfect layer that left its fragments no free site, and 3 more layers gave no value. The 10 chances that a precursor reacts at a collision were 4.2 decades off, too high in 8, which misses, and is no better than guessing one value for all (rev-vdW-DF2 was 4.0 decades off, too high in 8, and misses). About half of those references are our estimates from the dose that saturates a face, whereas the calculation is for its best site. The 12 chances that H₂ or CH₄ reacts at a collision with a metal were 1.6 decades off, too high in 12, which passes (rev-vdW-DF2 was 1.0 decades off, too high in 10, and passes). The 43 full layers' densities were 27% off, which misses. On metals the outcome was right for 42 of 43 molecules that react on heating, and 18 of 27 that leave whole, which misses. Another 5 of its slowest cases hadn't ended. No rate was checked for a precursor of Mo, Ru or Hf, on a native oxide, or for any precursor on a layer. The fluorinated HfO₂ slab isn't in its lowest form. The values here count from the slab as it was prepared, unless they say otherwise.", "definitions": "Energies are electronic ones, in eV, with no zero-point term. A binding energy, a top and a reaction energy count from the surface and the molecule apart, and are negative where they lie lower. A reaction's top is its highest saddle, or what stands in for one, and its products may lie higher still. Its barrier is that top above the whole molecule's bound state, as it's given. No barrier was searched between that state and the gas or a path's start, so the desorption barrier is taken as the binding's size. A reaction's values are those of the site where its path was followed, and its product may lie lower at another. A table of the fastest reaction's rates takes each method's own fastest at each temperature. A star marks what is bound to the surface, and ·H a molecule or ligand that has taken up a hydrogen.", "rates": {"about": "Rates are by transition-state theory, from each named method's energies on r²SCAN+rVV10's structures, with a value for each temperature. The spread is the range of the methods' logarithms. rev-vdW-DF2 and optB88-vdW are close kin, so their agreement shows little. Gases are ideal, with their translation, rigid rotation, symmetry number and spin. Calculated vibrations are r²SCAN+rVV10's harmonic ones, of the whole molecule and of the surface's light atoms that it engages. A small imaginary one counts as real, and any under 50 cm⁻¹ is raised to that. Estimated vibrations come from a rule of ours, which turns a gas's rigid motions into soft vibrations and is fitted to calculated ones, so their prefactors are only typical ones. On 919 calculated states, most of them outside that fit, it misses the free energy's thermal part by 12% on average (about 13-fold in a rate at 280 °C), and by far more with bulky ligands, so it's shifted to match a like calculated state where there is one. Every site is taken to cover 0.2 nm², to match the calculated one, to ignore its neighbours and to trap each molecule that strikes it while it's empty. Desorption follows from that by detailed balance. “At once” marks a constant over kT/h, about 10¹³ s⁻¹, where this theory fails and no spread is given. A reaction's rate is how fast an unreacted site is converted for good, if that were its only reaction. A product can fall back until its by-product leaves, or until a further step uses it up, which is assumed to take a second. Only the time that a site spends unreacted is counted, so a rate can exceed that step's. An H atom that splits off an arriving molecule on a metal is assumed not to return. The rate includes the wait for a molecule, so it can't exceed the collisions, and methods that all reach that limit may still differ on the barrier. Tunnelling, other conformers and a weakly bound molecule's free gliding are left out, so the spread isn't the whole error. These are single steps on an ideal face, and not rates of growth.", "celsius": [150, 250, 350], "pressures_Pa": {"precursor": 10}}, "surfaces": {"Cu(111)": {"is": "bare Cu(111)", "work_function_eV": {"r²SCAN+rVV10": 4.94}}, "fluorinated HfO₂": {"is": "amorphous HfO₂ with 6.7 F per nm²", "note": "This is one patch of 1.2 nm² of one glass, whose sites differ from each other and from other patches'.", "slab's_band_edges_from_the_vacuum_eV": {"r²SCAN+rVV10": {"highest_filled": -7.09, "lowest_empty": -2.74}, "HSE06-D3(BJ)": {"highest_filled": -7.78, "lowest_empty": -2.34}}}}, "precursor_on_the_clean_surfaces": {"Cu(111)": {"cell": "1.48 nm², 108 atoms before the gas, 3×3 k-points and 510 eV", "whole_molecule": {"held_by": "3 bonds between its Hf and the face's Cu and 2 bonds between its N and the face's Cu", "shortest_distances_Å": {"its Hf to the face's Cu": 3.02, "its N to the face's Cu": 2.22}, "its_most_stretched_bond": "Hf–N, by 4%", "bader_charge_of_the_bound_molecule_e": 0.11, "binding_energy_eV": {"r²SCAN+rVV10": -1.93, "rev-vdW-DF2": -1.32, "optB88-vdW": -1.54, "spread": "0.61 eV (32%)"}, "vibrations": "calculated", "desorption": {"log10_prefactor_per_second_at_250_C": 21.7, "log10_rate_constant_per_second": {"r²SCAN+rVV10": [-0.3, 3.9, 6.7], "rev-vdW-DF2": [6.9, 9.7, 11.6], "optB88-vdW": [4.3, 7.7, 9.9], "spread": [7.2, 5.8, 4.9]}}}, "fastest_reaction_by_r²SCAN+rVV10_at_250_C": {"equation": "Hf(NEtMe)₄ → C₁₂H₃₁HfN₄* + H*, by C–H scission", "doubts": ["Some of these results are doubtful; see the notes after them."], "sort": "scission of one of its C–H bonds", "lengths_at_its_top_Å": {"C–H, parting": 1.64}, "bader_charge_of_the_gas's_atoms_at_its_end_e": 0.3, "barrier_eV": {"r²SCAN+rVV10": 0.6, "rev-vdW-DF2": 0.56, "optB88-vdW": 0.61, "spread": "0.05 eV (8%)"}, "top_eV": {"r²SCAN+rVV10": -1.33, "rev-vdW-DF2": -0.76, "optB88-vdW": -0.93, "spread": "0.57 eV (43%)"}, "reaction_energy_eV": {"r²SCAN+rVV10": -1.64, "rev-vdW-DF2": -1.05, "optB88-vdW": -1.23, "spread": "0.59 eV (36%)"}, "vibrations": "calculated and estimated", "log10_prefactor_per_second_at_250_C": 13.6, "notes_on_the_results": {"doubts": ["By r²SCAN+rVV10 at 250 °C its H could return within a second, so its rate holds only if that H is carried off."]}}, "log10_rate_of_the_fastest_reaction_per_site_per_second": {"r²SCAN+rVV10": [4.1, 4.1, 4.0], "rev-vdW-DF2": [4.1, 3.6, 2.6], "optB88-vdW": [4.1, 4.0, 3.7], "spread": [0.0, 0.5, 1.4]}, "other_reactions": [{"equation": "Hf(NEtMe)₄ → Hf(NEtMe)₃* + NEtMe*", "doubts": ["Some of these results are doubtful; see the notes after them."], "r²SCAN+rVV10": {"top_eV": -1.52, "reaction_energy_eV": -2.09}, "notes_on_the_results": {"doubts": ["At 250 °C its product mostly falls back.", "Its reaction energy is that of a lower form of the product, to which no way was calculated."]}}]}, "fluorinated HfO₂": {"cell": "1.19 nm², 97 atoms before the gas, 1×1 k-points and 570 eV", "doubts": ["Some of these results are doubtful; see the notes after them."], "whole_molecule": {"held_by": "1 bond between its Hf and the face's F and 2 bonds between its N and the face's Hf", "shortest_distances_Å": {"its Hf to the face's F": 2.26, "its N to the face's Hf": 2.37}, "its_most_stretched_bond": "Hf–N, by 10%", "bader_charge_of_the_bound_molecule_e": 0.19, "binding_energy_eV": {"r²SCAN+rVV10": -2.87, "rev-vdW-DF2": -2.22, "optB88-vdW": -2.77, "HSE06-D3(BJ)": -2.94, "ωB97M-V": -3.03, "spread": "0.81 eV (28%)"}, "vibrations": "calculated", "desorption": {"log10_prefactor_per_second_at_250_C": 23.4, "log10_rate_constant_per_second": {"r²SCAN+rVV10": [-8.6, -2.5, 1.7], "rev-vdW-DF2": [-0.9, 3.8, 6.9], "optB88-vdW": [-7.4, -1.5, 2.5], "HSE06-D3(BJ)": [-9.4, -3.1, 1.1], "ωB97M-V": [-10.5, -4.0, 0.4], "spread": [9.6, 7.8, 6.5]}}}, "fastest_reaction_by_r²SCAN+rVV10_at_250_C": {"equation": "F* + Hf(NEtMe)₄ → NEtMe* + HfF(NEtMe)₃", "doubts": ["Some of these results are doubtful; see the notes after them."], "sort": "a swap of its NEtMe for the face's F", "lengths_at_its_top_Å": {"Hf–N, parting": 2.89, "Hf–F, forming": 2.12, "N–Hf, forming": 2.17}, "barrier_eV": {"r²SCAN+rVV10": 0.57, "rev-vdW-DF2": 0.59, "optB88-vdW": 0.63, "HSE06-D3(BJ)": 0.77, "ωB97M-V": 0.59, "spread": "0.20 eV (35%)"}, "top_eV": {"r²SCAN+rVV10": -2.3, "rev-vdW-DF2": -1.63, "optB88-vdW": -2.14, "HSE06-D3(BJ)": -2.18, "ωB97M-V": -2.44, "spread": "0.81 eV (35%)"}, "reaction_energy_with_the_by_product_in_the_gas_eV": {"r²SCAN+rVV10": -0.35, "rev-vdW-DF2": -0.29, "optB88-vdW": -0.34, "HSE06-D3(BJ)": -0.35, "ωB97M-V": -0.33, "spread": "0.06 eV (17%)"}, "desorption_barrier_of_the_by_product_eV": {"r²SCAN+rVV10": 2.19, "rev-vdW-DF2": 1.61, "optB88-vdW": 2.1, "HSE06-D3(BJ)": 2.17, "ωB97M-V": 2.33, "spread": "0.72 eV (33%)"}, "vibrations": "calculated", "log10_prefactor_per_second_at_250_C": 11.2, "notes_on_the_results": {"doubts": ["One of its bonds parts where no saddle was located, so its saddle is that of another stage.", "On its path the molecule comes near its periodic image, so the values include that contact."]}}, "log10_rate_of_the_fastest_reaction_per_site_per_second": {"r²SCAN+rVV10": [-3.9, -0.5, 3.1], "rev-vdW-DF2": [1.2, 4.0, 3.4], "optB88-vdW": [-3.9, 0.4, 3.6], "HSE06-D3(BJ)": [-5.0, -1.1, 2.6], "ωB97M-V": [-4.3, -2.1, 1.8], "spread": [6.2, 6.1, 1.8]}, "notes_on_the_results": {"doubts": ["The bound molecule comes within 3.0 Å of its periodic image, so its energy includes that contact."]}}}, "comparison": {"about": "These are calculated steps on ideal slabs, and no forecast of whether or where a film grows, even where the methods agree. A rule that we built on such steps called 22 of 50 published cases of selective deposition rightly (44%), where always saying “no selectivity” gets 25. What follows comes from the same states as the rates above. The precursor's uptake is how often an empty site gains it for at least a second. Where the bound molecule stays that long, every collision is assumed to count, less any that a calculated saddle before that state turns back. Otherwise it's the collisions times the chance of its likeliest reaction that leaves its central atom there. It has a range where a product can fall back or carry that atom off, or where the whole molecule, if it ignored its neighbours, would fill most sites but leaves within a second, as the further step that uses that state up takes a second or no time. Where r²SCAN+rVV10 has a by-product leave within that second, its calculated exit is the further step, and gives no range.", "log10_of_the_precursor's_uptake_on_Cu(111)_over_that_on_fluorinated HfO₂": {"r²SCAN+rVV10": [0.0, 0.0, null], "rev-vdW-DF2": [0.0, null, null], "optB88-vdW": [0.0, 0.0, null], "spread": [0.0, 0.0, null]}, "at_250_C": "By r²SCAN+rVV10, on Cu(111) the precursor is taken up by reacting (Hf(NEtMe)₄ → C₁₂H₃₁HfN₄* + H*, by C–H scission), at about 10^4 s⁻¹. On Cu(111) that holds only if the H that it loses doesn't return. On fluorinated HfO₂ the precursor binds by 2.9 eV and stays, and is assumed to be taken up at every collision, which is an upper limit, as any barrier on its way in is left out. On fluorinated HfO₂ the precursor also reacts and leaves again (F* + Hf(NEtMe)₄ → NEtMe* + HfF(NEtMe)₃), at about 10^0 s⁻¹, which doesn't deposit its central atom but changes the face. Its calculated uptake is within tenfold on the two by r²SCAN+rVV10 and optB88-vdW. It's over 1 s⁻¹ on both by r²SCAN+rVV10 and optB88-vdW."}, "run_times": {"about": "Measured hours of all the calculations that this pair draws on, most of which other records share. A card is a GPU.", "programs": ["dft", "dft", "PET-MAD-S 1.6.0", "simple-dftd3 1.7"], "r²SCAN+rVV10": {"core_hours": 1397.24}, "rev-vdW-DF2": {"core_hours": 58.69}, "optB88-vdW": {"core_hours": 51.36}, "HSE06-D3(BJ)": {"core_hours": 20.56, "card_hours": 0.01}, "ωB97M-V": {"core_hours": 90.0, "card_hours": 0.01}, "searches, and other runs": {"core_hours": 254.01, "card_hours": 0.11}}}